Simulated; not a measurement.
{"formula": "Pd6GaTe", "space_group": "P4/mmm", "property": "plasma frequency and Fermi velocity", "method": {"name": "r²SCAN", "program": "The DFT code and BoltzTraP2 26.3.1", "known_error": "In our tests on 28 metals, its plasma frequencies missed the measured ones by 13% in the median and were mostly too high, most of all in the magnets Fe and FeSn, at 1.7 and 2.6 times the measured."}, "notes": ["BoltzTraP2 interpolated the bands from 1014 irreducible k-points. The sums over the Fermi surface are at 300 K, without spin–orbit coupling. The plasma frequency is Drude's, unscreened. All electrons are taken to have one mean free path λ, which isn't calculated. Correlations that make electrons heavier are left out."], "values": {"plasma_frequency_eV": 3.03, "rms_fermi_velocity_1e5_m_per_s": 3.36, "resistivity_times_mean_free_path_1e-16_ohm_m2": 19.5, "lowest_plasma_frequency_eV": 2.37, "highest_plasma_frequency_eV": 3.31, "resistivity_times_mean_free_path_along_best_axis_1e-16_ohm_m2": 16.3, "resistivity_times_mean_free_path_along_worst_axis_1e-16_ohm_m2": 32.2}, "structure": {"cell": {"a": 3.984, "c": 7.897}, "sites": [["Pd", "1a", 0, 0, 0], ["Pd", "1b", 0, 0, 0.5], ["Pd", "4i", 0, 0.5, 0.2373], ["Ga", "1c", 0.5, 0.5, 0], ["Te", "1d", 0.5, 0.5, 0.5]], "relaxed_in": "r²SCAN", "starting_structure": "a calculated one from the Alexandria database"}, "ground_state": {"method": "r²SCAN", "program": "dft", "energy_above_hull_meV_per_atom": 65, "magnetic_order": "none"}, "notes_on_the_results": {"notes": ["The plasma frequency is 3.31 eV in the ab plane and 2.37 along c, with a root mean square of 3.03. On their own k-mesh, these sums have 0.49 states per eV and atom at the Fermi level.", "The resistivity times λ is 16.3 × 10⁻¹⁶ Ω m² in the ab plane and 32.2 along c, with a harmonic mean of 19.5."]}, "run_times": {"this_property": ["r²SCAN single point with band energies, 2 runs (8 atoms, 384 k-points): 13 s (bands at 72 k-points) and 20 s (bands at 165 k-points) on 4 vCPUs (AMD EPYC).", "r²SCAN single point with band energies, 5 runs (8 atoms, 384 k-points): from 6 s (bands at 400 k-points) to 23 s (bands at 320 k-points) on 16 vCPUs (AMD EPYC), summing to 80 s.", "BoltzTraP2, band interpolation and Boltzmann transport, 4 runs (8 atoms, 6 bands): from 5 s (72 irreducible k-points) to 10 s (1,014 irreducible k-points) on 4 vCPUs (AMD EPYC), summing to 26 s.", "Together these used 25 vCPU-minutes."]}}